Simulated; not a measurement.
{"formula": "Sc3IrO7", "space_group": "C222_1", "property": "magnetic ordering temperature, exchange couplings and magnons", "method": {"name": "r²SCAN linear response, with a classical Monte Carlo", "program": "The DFT code and UppASD 6.0.2", "known_error": "On insulators it came within a fifth of the measured ordering temperature for 10 of 16 in our first test, but within a quarter for only 3 of 11 in a second, where it gave 0.5 to 5 times the measured one."}, "notes": ["These values belong to the calculated collinear order, which may well not be the real one, and another order would have others.", "The spins are turned slightly, with all the electrons free to relax, and the energy is mapped on E = −Σ J e·e over pairs of unit vectors, so a positive J favours parallel spins.", "The response is on a k-mesh of 64 points, with 452 empty bands and a smearing of 0.05 eV.", "The model leaves out anisotropy, which can hold a collinear order against a small gain.", "The Curie–Weiss temperature is much rougher than an ordering temperature, and can have the wrong sign where couplings compete.", "A coupling's neighbours are the number of such pairs that an atom of its first site has, on average.", "With the same couplings, quantum spins S would have mean-field and Curie–Weiss temperatures (S + 1)/S times as large as these classical ones.", "An element's sites are numbered as they come in the structure.", "The values leave out spin–orbit coupling.", "The remaining notes are on the crystal's structure and ground state.", "The ground state's band edges weren't searched for again with spin–orbit coupling, so its gap with that may be too wide. The ground state's two gaps alone don't show whether spin–orbit coupling has inverted the bands.", "The magnetic orders were compared without spin–orbit coupling, which is strong on Ir, and can change which is lowest.", "r²SCAN can choose the wrong magnetic order, or give one to a crystal that really has none."], "caution": "Some of these results are doubtful; see the notes after them.", "values": {"neel_temperature_K": null, "mean_field_temperature_K": null, "curie_weiss_temperature_K": -135, "model_keeps_the_order": false, "magnon_bandwidth_meV": null, "mean_spins_with_what_they_induce_μB": {"Ir": 1.9}, "chief_couplings": [{"pair": "Ir–Ir", "distance_Å": 3.48, "neighbours": 2, "spins": "opposed", "J_meV": -11.8}, {"pair": "Ir–Ir", "distance_Å": 6.13, "neighbours": 4, "spins": "opposed", "J_meV": -0.2}, {"pair": "Ir–Ir", "distance_Å": 7.05, "neighbours": 4, "spins": "parallel", "J_meV": -0.34}, {"pair": "Ir–Ir", "distance_Å": 7.16, "neighbours": 2, "spins": "parallel", "J_meV": -1.9}, {"pair": "Ir–Ir", "distance_Å": 7.94, "neighbours": 2, "spins": "opposed", "J_meV": -2.0}]}, "structure": {"cell": {"a": 7.155, "b": 9.945, "c": 6.954}, "sites": [["Sc", "4a", 0.034, 0, 0], ["Sc", "8c", 0.2325, 0.2648, 0.7546], ["Ir", "4a", 0.5014, 0, 0], ["O", "4b", 0, 0.1316, 0.25], ["O", "4b", 0, 0.5849, 0.25], ["O", "4b", 0, 0.8605, 0.25], ["O", "8c", 0.1943, 0.3695, 0.0352], ["O", "8c", 0.2104, 0.3756, 0.4725]], "relaxed_in": "r²SCAN", "starting_structure": "a calculated one from the Alexandria database"}, "ground_state": {"method": "r²SCAN", "program": "dft", "energy_above_hull_meV_per_atom": 62, "magnetic_order": "antiferromagnetic"}, "notes_on_the_results": {"notes": ["In this calculation it is an insulator. That is judged on a k-mesh, between whose points so narrow a gap may close. The moment on O4 (0.15 μB) counts as induced, and not as a spin.", "All of one atom's couplings add up to: Ir +23.6 meV. In such a sum each counts as positive where it favours this order. The model fades them out between 7 and 14 Å, and each sum is of the faded ones, though the chief couplings are given whole. In the model, parallel spins lie 29 meV per spin above this order, with the structure held.", "Cooled in UppASD, the model ends in another collinear order, 0.24 meV per spin below this order. That gain is 2.0% of the cooled state's energy. In that state the Ir–Ir pairs at 6.13 Å that are opposed in this order have a mean cosine of +1.00, and the Ir–Ir pairs at 7.05 Å that are parallel in this order have a mean cosine of −1.00.", "In a classical Monte Carlo (UppASD) the cooled state orders at 21 K, against 93 K in mean field. Since that state isn't the collinear order that was calculated, neither of its temperatures is given as a value. In one direction its order has next to no stiffness, since its layers or chains are hardly coupled or since couplings cancel, and a lone layer or chain of such spins never quite orders. So the Monte Carlo's figure is only an estimate: the temperature at which the order spreads across the finite sample that was simulated, or across one of its layers. Whether and where the real crystal orders would depend on its anisotropy and on quantum fluctuations, which are left out.", "The remaining notes are on the crystal's structure and ground state.", "Without a U, the gap in r²SCAN of a compound with moments on an open d shell can be several times too narrow.", "By the formula's charges, its Ir has four 5d electrons, and in an octahedron spin–orbit coupling usually leaves such an ion with no moment (J = 0). So the real crystal may well have no moments on Ir, and no order of them. In our tests K₂OsBr₆ and Ba₂YIrO₆ kept their moments even with the coupling, though both are really non-magnetic (Warzanowski et al., doi:10.1103/PhysRevB.108.125120, 2023; and Hammerath et al., arXiv:1707.06027, 2017)."]}, "run_times": {"this_property": ["r²SCAN single point (44 atoms, 36 k-points, spin-polarised, light settings): 17 s on 16 vCPUs (AMD EPYC).", "r²SCAN single point with exchange couplings (44 atoms, 64 k-points, spin-polarised): 27 min on 16 vCPUs (AMD EPYC).", "UppASD, classical Heisenberg Monte Carlo temperature scan with the model's ground state (4 spins and 184 couplings per cell, supercells of some thousands of spins): 59 s on 16 vCPUs (AMD EPYC).", "Together these used 7.4 vCPU-hours."]}}